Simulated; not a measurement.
{"material": "Fd-3m SrPd₂(111) on Fm-3m Ir(111)", "family": "joints between two conductors", "design": {"substrate": "Ir", "film": "SrPd2", "fit": 1}, "method": "One abrupt interface between two stoichiometric slabs in vacuum, at 0 K, with the film strained to the substrate. Indices are on the axes of each space group's standard setting. Each crystal was relaxed beforehand in r²SCAN+rVV10 in VASP. The learned potential PET-MAD ranked its faces and endings, and with D3 chose the arrangement, and but for magnetic metals and some other magnets set the film's thinning and inner displacements and each slab's far face, which DFT holds as they are. r²SCAN+rVV10 in our DFT code (PAW, 480 eV, dipole correction) relaxed up to 6 Å on each side of the interface, and the same atoms of each slab alone, for up to three pairs of endings. The values are those of the pair with the highest work of separation less the cost of its two cuts, which is the potential's less what the bare slabs gain in DFT.", "check_against_measurements": {"summary": "The works were compared with published values for 30 pairs. The 6 pairs of solid elements, whose values rest on estimated surface energies, were 0.27 J/m² off (root mean square), but the 24 of a metal on a carbide, nitride or boride, mostly measured as liquid drops and then raised by 28% (the median by which the solid metals' calculated surface energies exceed their liquids' measured surface tensions), were 1.3 J/m² too high on average, and their differences hardly beat predicting none (1.15 against 1.26 J/m²). The work functions of 41 faces, nearly all of elements, were 0.31 eV off, and 0.11 eV too low on average. Works between other compounds, and the distance, are unchecked. About a fifth of the library was added after this comparison: most of its magnets, ordered alloys and semimetals, every crystal of over 24 atoms, and those with Pr, Nd or a noble gas.", "properties": {"work of separation": {"bar": "missed, with an error in a change of 1.18 J/m², against a bar of 0.45 and 1.44 for predicting no change", "least_change_taken_as_resolved": "1.45 J/m²"}, "contact potential": {"bar": "missed, with an error in a change of 0.41 eV, against a bar of 0.30 and 0.82 for predicting no change", "least_change_taken_as_resolved": "0.45 eV"}}}, "warnings": ["Nothing tests how far the two crystals would react in time, or whether this interface could be grown. Other faces, endings or oxygen contents can give very different values."], "substrate": {"formula": "Ir", "space_group": "Fm-3m", "lattice_lengths_A": [3.833, 3.833, 3.833], "face": "(111)", "cells_in_the_ending": 1, "outer_planes_before_relaxing": "Ir, Ir at 2.2 Å", "bare_work_function_eV": 5.63}, "film": {"formula": "SrPd2", "space_group": "Fd-3m", "lattice_lengths_A": [7.834, 7.834, 7.834], "face": "(111)", "cells_in_the_ending": 1, "outer_planes_before_relaxing": "Pd, Sr at 0.6 Å, Pd₃ at 2.3 Å", "on_the_relaxed_bare_face": "each element's outermost atom lies at a depth of 0.0 Å for Pd and 0.2 Å for Sr", "note": "The lattice lengths are the unstrained crystal's, and the bare levels the strained film's.", "bare_work_function_eV": 2.97}, "fit": "1 cell of SrPd₂(111) on 4 of Ir(111), with [1-10] along [10-1], in 25.4 Å² and 42 atoms; the film is strained by −2.1% and −2.1% in the plane and +2.1% along its normal", "values": {"work_of_separation_J_per_m2": 2.95, "shortest_distance_across_A": 2.72, "contact_potential_eV": -2.66}, "standard_errors": {}, "definitions": {"work_of_separation_J_per_m2": "The energy to part the interface into two relaxed slabs, with the film still strained.", "shortest_distance_across_A": "The shortest distance between an atom of the substrate and one of the film.", "contact_potential_eV": "The film's work function less the substrate's, on the bare faces that join."}, "search": ["the learned potential PET-MAD, with D3's dispersion, relaxed 32 placings of 2 pairs of endings, and has a work of separation of 2.92 J/m² for this one", "SrPd₂ ends, before relaxing and in one cell of its face, in Pd, Sr at 0.6 Å, Pd₃ at 2.3 Å"], "other_endings": ["in the same DFT with SrPd₂ ending in Sr, Pd₃ at 1.7 Å, which ranks 1.16 J/m² behind: contact potential −3.37 eV and work of separation 1.79 J/m², with a bare work function of 2.26 eV for SrPd₂ and Sr–Ir nearest across (its joined cell's furthest atom, of Sr, moved 0.14 Å)"], "bonding": "shortest distance across 2.72 Å (Pd–Ir, the film's atom first); contacts within 1.17 times their covalent radii and 0.7 Å of both atoms' shortest: Pd–Ir 11.8 per nm² at 2.72–2.73 Å, Sr–Ir 11.8 per nm² at 3.10–3.11 Å", "structure": {"cell_A": [[5.42, 0.0, 0.0], [-2.71, 4.694, 0.0], [0.0, 0.0, 40.32]], "symbols": "Ir Ir Ir Ir Ir Ir Ir Ir Ir Ir Ir Ir Ir Ir Ir Ir Ir Ir Ir Ir Ir Ir Ir Ir Sr Pd Pd Pd Sr Pd Sr Pd Pd Pd Sr Pd Sr Pd Pd Pd Sr Pd", "substrate_atoms": 24, "positions_from_the_learned_potential_A": [[1.36, 0.78, 7.05], [0.0, 1.56, 9.21], [0.0, 0.0, 11.41], [1.35, 0.78, 13.68], [-0.0, 1.57, 15.87], [2.69, 4.69, 18.02], [0.0, 3.13, 7.05], [-1.35, 3.91, 9.21], [-1.36, 2.35, 11.41], [-0.0, 3.13, 13.64], [-1.36, 3.91, 15.87], [-1.36, 2.35, 18.07], [4.07, 0.78, 7.05], [2.71, 1.56, 9.21], [2.71, -0.0, 11.41], [4.06, 0.79, 13.64], [2.71, 1.57, 15.87], [0.02, 4.69, 18.02], [2.71, 3.13, 7.05], [1.36, 3.91, 9.21], [1.36, 2.35, 11.41], [2.71, 3.13, 13.64], [1.35, 3.91, 15.79], [1.35, 2.37, 18.02], [-1.36, 2.35, 33.27], [2.7, 4.69, 31.61], [1.36, 2.36, 31.61], [0.01, 4.69, 31.61], [-1.35, 2.35, 29.89], [1.36, 0.78, 29.31], [1.35, 3.91, 28.71], [2.71, 1.56, 27.03], [-1.35, 3.91, 27.02], [0.0, 1.57, 27.02], [1.35, 3.91, 25.3], [-1.36, 2.35, 24.75], [1.35, 0.79, 24.1], [-0.0, 3.13, 22.47], [4.07, 0.79, 22.48], [2.71, 3.13, 22.48], [1.36, 0.79, 20.69], [1.36, 3.92, 20.23]], "relaxed_positions_A": [[1.36, 0.78, 7.05], [0.0, 1.56, 9.21], [0.0, 0.0, 11.41], [1.36, 0.78, 13.66], [-0.01, 1.57, 15.87], [2.67, 4.69, 18.02], [0.0, 3.13, 7.05], [-1.35, 3.91, 9.21], [-1.36, 2.35, 11.41], [-0.0, 3.13, 13.63], [-1.36, 3.92, 15.86], [-1.37, 2.36, 18.04], [4.07, 0.78, 7.05], [2.71, 1.56, 9.21], [2.71, 0.0, 11.41], [4.06, 0.79, 13.63], [2.7, 1.57, 15.86], [0.0, 4.69, 18.02], [2.71, 3.13, 7.05], [1.36, 3.91, 9.21], [1.36, 2.35, 11.41], [2.71, 3.13, 13.63], [1.35, 3.91, 15.79], [1.34, 2.38, 18.02], [-1.36, 2.35, 33.32], [2.7, 4.69, 31.65], [1.35, 2.36, 31.65], [0.01, 4.69, 31.65], [-1.36, 2.35, 29.94], [1.36, 0.79, 29.36], [1.35, 3.91, 28.76], [2.71, 1.56, 27.07], [-1.36, 3.92, 27.07], [-0.0, 1.57, 27.07], [1.35, 3.91, 25.33], [-1.36, 2.35, 24.8], [1.36, 0.78, 24.14], [-0.01, 3.13, 22.51], [4.06, 0.79, 22.51], [2.71, 3.13, 22.51], [1.35, 0.79, 20.69], [1.35, 3.92, 20.27]], "largest_force_eV_per_A": 0.01}, "run_times": ["structure search with the learned potential PET-MAD and D3 (42 atoms): 73 s on 16 vCPUs (AMD EPYC).", "r²SCAN+rVV10 relaxation of a slab in our DFT code, 3 runs (18 to 42 atoms): 96 to 692 s each on 16 vCPUs (Intel Xeon).", "r²SCAN+rVV10 single point of a slab in our DFT code, 3 runs (18 to 42 atoms): 153 to 621 s each on 16 vCPUs (Intel Xeon).", "r²SCAN+rVV10 relaxation of a slab in our DFT code, 2 runs (24 to 42 atoms): 20 to 129 s each on 16 vCPUs (AMD EPYC, Intel Xeon).", "r²SCAN+rVV10 single point of a slab in our DFT code, 2 runs (24 to 42 atoms): 72 to 250 s each on 16 vCPUs (Intel Xeon)."]}